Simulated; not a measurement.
{"formula": "La2CrVS6", "space_group": "P2_1/c", "property": "refractive index and optical absorption", "method": {"name": "r²SCAN by independent particles, moved to HSE06's gap, without excitons, local fields, phonons or spin–orbit coupling", "program": "dft", "known_error": "We have no test on magnets, and in our tests on 54 other crystals with direct gaps over 1.2 eV, it missed the refractive index measured below the gap by 3% on average."}, "notes": ["HSE06 can open a false gap in a magnetic chalcogenide, pnictide or intermetallic compound of V, Cr, Fe, Co or Ni that is really a metal, or make a real gap far too wide: in one of our tests three times the measured one.", "The onsets share the error of HSE06's gap. In our tests on 44 magnetic insulators of 3d metals, HSE06 missed the measured gap, mostly an edge of absorption, by 0.7 eV on average, and was usually too wide.", "Coordinates of k are in the reciprocal axes of the conventional cell.", "The remaining notes are on the crystal's structure and ground state.", "r²SCAN can choose the wrong magnetic order, or give one to a crystal that really has none."], "caution": "Some of these results are doubtful; see the notes after them.", "values": {"refractive_index_at_long_wavelengths": 2.84, "electronic_permittivity": 8.08, "refractive_index_at_589_nm": 3.35, "refractive_index_at_589_nm_by_polarisation": {"along a": 3.13, "perpendicular to the ab plane": 3.46, "along b": 3.46}, "birefringence_at_long_wavelengths": 0.141, "birefringence_at_589_nm": 0.336, "abbe_number": null, "onset_of_direct_absorption_at_1_per_μm_eV": 1.95, "onset_above_band_gap_eV": 0.22, "onset_of_direct_absorption_at_10_per_μm_eV": 2.56, "direct_absorption_at_589_nm_per_μm": 5.7, "efficiency_of_an_ideal_solar_cell_0.5_μm_thick_by_direct_absorption_percent": 21.5}, "structure": {"cell": {"a": 6.391, "b": 6.988, "c": 11.242, "beta": 124.45}, "sites": [["La", "4e", 0.215, 0.0914, 0.7491], ["Cr", "2a", 0, 0, 0], ["V", "2d", 0.5, 0, 0.5], ["S", "4e", 0.1366, 0.1954, 0.4518], ["S", "4e", 0.2687, 0.6909, 0.4545], ["S", "4e", 0.3478, 0.0171, 0.2497]], "relaxed_in": "r²SCAN", "starting_structure": "a calculated one from the Alexandria database"}, "ground_state": {"method": "r²SCAN", "program": "dft", "energy_above_hull_meV_per_atom": 19, "magnetic_order": "ferromagnetic"}, "notes_on_the_results": {"notes": ["Every transition is moved up by 1.36 eV, which makes the least direct gap 1.77 eV, as in HSE06. The band gap in HSE06 is 1.73 eV, and without phonons nothing is absorbed between the two.", "The transition across r²SCAN's least direct gap, at the zone-boundary point k = (0.5, 0, 0), is forbidden or nearly so: its Kane energy 2|p|²/m is under 0.01 eV. The first transition at that point whose mean Kane energy is 1 eV or more lies 2.57 eV higher.", "Some polarisation reaches 1 per μm at 1.91 eV, and at 2.01 eV all of them do, a spread of 0.10 eV. The first polarisation lies along b and the last at 5° from a, 90° apart.", "Up to 9 eV, the mean ε₂, smoothed by 0.1 eV, has peaks of 6.2 at 3.0 eV and 8.3 at 5.5 eV.", "Light of 589 nm lies above the direct gap, so the index there is the real part of a complex one, which we haven't tested and which can change fast with the wavelength. The mean index rises by 0.3085 from 656 to 486 nm, for an Abbe number of 7.6, which doesn't count, since the crystal absorbs at or near those wavelengths.", "Sunlight (AM1.5G) offers 21.6 mA/cm² above the band gap of 1.73 eV, of which a film 500 nm thick on a mirror, with no reflection at its front, absorbs 16.4. With only the radiative loss of a perfect absorber with that gap, a film's efficiency would be 21.5%. That is as uncertain as the absorption near the edge.", "The shift exceeds the gap that it corrects, so the strength of the absorption near the edge is uncertain. Where that absorption is strong, the index is uncertain too, even at long wavelengths. In a magnet one shift for all transitions is crude, and those within an ion's own shell, which colour many such crystals, are missing. r²SCAN misplaces the f levels of La, so the transitions from or to them are unreliable.", "The remaining notes are on the crystal's structure and ground state.", "Without a U, the gap in r²SCAN of a compound with moments on an open d shell can be several times too narrow."]}, "run_times": {"this_property": ["HSE06 single point with band energies (20 atoms, 24 k-points, bands at 5 k-points, spin-polarised): 2.1 min on 16 vCPUs (AMD EPYC).", "r²SCAN single point with independent-particle optics, 2 runs (20 atoms, 128 k-points, spin-polarised): 99 s (1 k-point for the optics, 93 empty bands) and 39 min (147 empty bands, k·p interpolation between the k-points) on 16 vCPUs (AMD EPYC).", "Together these used 12 vCPU-hours."]}}